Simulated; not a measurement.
{"series": "Ge in place of an atom near conductors' faces", "what_changes": "the face and the site", "about": "These values are gathered from the members' own records, and the series may have further members that aren't given here. A pair of members is compared in the methods that have both. The methods disagree on it if two put it in opposite orders, each by more than any stated margin, and it's otherwise too close to tell if one is within that margin. Signs are counted likewise. A percentage is null where the mean size is within the margin. Agreement between methods doesn't show that they're right.", "quantities": [{"quantity": "the formation energy at the inner site, in eV", "methods_and_checks": ["Plane-wave PAW DFT in VASP 6.6.1, with its usual datasets at 450 eV. rev-vdW-DF2 made the structures, from the proposals of the learned potential PET-MAD. RPBE, BEEF-vdW and r²SCAN+rVV10 are single points on those, with all lengths scaled to each one's own lattice. The face is an ideal one, in a small cell with no other defect, and energies are electronic unless they say otherwise. The outer site is that element's outermost, and the inner one the deepest that was calculated on the same sublattice, each with its depth under the face's outermost atoms. B, C, N, O, P, S, the halogens, Ga, As, In and Sb are counted from their hydrides less H2, H from H2, Mn from its free atom, and the rest from their solids. Our check against measurements, mostly quoted ones, had only lone atoms in pure metals, with no halogen and only two on a lattice site. It added the interstitials' zero-point energies. For the deepest H's energy against the enthalpy of solution in the bulk, in 14 cases (H), rev-vdW-DF2 was off by a mean 0.11 eV (24% of their mean size), and by 21% in the changes between them, which met our mark. The first figure is 42% in RPBE, 52% in BEEF-vdW and 23% in r²SCAN+rVV10. For the face's state against the deepest, beside the enthalpy of segregation, in 15 cases (C, S, Si and H), rev-vdW-DF2 was off by a mean 0.29 eV (23% of their mean size), and by 56% in the changes between them, which missed our mark. The first figure is 25% in RPBE, 25% in BEEF-vdW and 30% in r²SCAN+rVV10. Those on a lattice site were off by 0.70 eV (50%) and 0.75 eV (79%), against measurements that we had marked beforehand as weak."], "members": [{"member": "Al at 0.0 and 4.1 Å in CoAl(110)"}, {"member": "Al at 0.0 and 4.2 Å in NiAl(110)", "rev-vdW-DF2": 1.08, "RPBE": 1.09, "BEEF-vdW": 1.13, "r²SCAN+rVV10": 1.1}, {"member": "Al at 0.0 and 4.2 Å in RuAl(110)", "rev-vdW-DF2": 0.5}, {"member": "Al at 0.0 and 4.3 Å in RhAl(110)", "rev-vdW-DF2": 1.55, "RPBE": 1.57, "BEEF-vdW": 1.6, "r²SCAN+rVV10": 1.64}, {"member": "Al at 0.0 and 4.4 Å in IrAl(110)", "rev-vdW-DF2": 2.1, "RPBE": 2.1, "BEEF-vdW": 2.14, "r²SCAN+rVV10": 2.24}, {"member": "Al at 0.0 and 4.7 Å in Al(111)", "rev-vdW-DF2": 0.4}, {"member": "Al at 0.0 and 4.7 Å in θ-CuAl₂(001)", "note": "The state at 4.7 Å wasn't fully relaxed, and has a force of 0.04 eV/Å. The state at 4.7 Å may be a magnet, as its test with spin gave no usable energy.", "RPBE": 0.5, "r²SCAN+rVV10": 0.6}, {"member": "Al at 0.0 and 4.9 Å in Al₃Sc(111)", "rev-vdW-DF2": 0.0, "RPBE": 0.07, "r²SCAN+rVV10": 0.04}, {"member": "Al at 0.0 and 5.3 Å in Al₃Ta(110)"}, {"member": "Al at 0.0 and 5.4 Å in Al₃Ti(110)", "rev-vdW-DF2": -0.09, "RPBE": 0.01, "BEEF-vdW": 0.03, "r²SCAN+rVV10": -0.05}, {"member": "Al at 0.0 and 5.5 Å in γ-TiAl(110)", "r²SCAN+rVV10": -0.3}, {"member": "Al at 0.0 and 5.7 Å in NiAl(100)", "note": "The clean slab may be a magnet, as its test with spin gave no usable energy.", "rev-vdW-DF2": 1.1, "RPBE": 1.12, "BEEF-vdW": 1.16, "r²SCAN+rVV10": 1.13}, {"member": "Al at 0.0 and 5.8 Å in RuAl(100)"}, {"member": "Co at 0.0 and 3.8 Å in CoSi₂(110)", "note": "The state at 1.9 Å isn't the lowest that was found. A structure with one of the film's atoms moved by over 1.5 Å lies 0.39 eV lower, in rev-vdW-DF2 on the structures' mesh, and such structures weren't sought for themselves.", "rev-vdW-DF2": 2.47, "RPBE": 2.42, "BEEF-vdW": 2.48, "r²SCAN+rVV10": 2.37}, {"member": "Co at 0.0 and 4.0 Å in Co(0001)"}, {"member": "Co at 0.1 and 4.3 Å in CoSi(100)", "note": "The clean slab may be a magnet, as its test with spin gave no usable energy. The state at 3.0 Å isn't the lowest that was found. A structure with one of the film's atoms moved by over 1.5 Å lies 1.00 eV lower, in rev-vdW-DF2 on the structures' mesh, and such structures weren't sought for themselves.", "rev-vdW-DF2": 3.54, "RPBE": 3.47, "BEEF-vdW": 3.55, "r²SCAN+rVV10": 3.64}, {"member": "Co at 0.2 and 4.1 Å in CoAl(110)", "note": "The state at 2.1 Å isn't the lowest that was found. A structure with one of the film's atoms moved by over 1.5 Å lies 1.10 eV lower, in rev-vdW-DF2 on the structures' mesh, and such structures weren't sought for themselves.", "rev-vdW-DF2": 2.71, "RPBE": 2.61, "BEEF-vdW": 2.74, "r²SCAN+rVV10": 2.83}, {"member": "Co at 0.7 and 3.8 Å in CoSi₂(111)", "note": "At 0.7 Å the guest lies 0.9 Å off the site, beside or over the vacancy, rather than in it.", "rev-vdW-DF2": 2.37, "RPBE": 2.32, "BEEF-vdW": 2.42, "r²SCAN+rVV10": 2.19}, {"member": "Cu at 0.0 and 3.7 Å in Cu(110)", "rev-vdW-DF2": 0.06, "RPBE": 0.06, "BEEF-vdW": 0.09, "r²SCAN+rVV10": 0.03}, {"member": "Cu at 0.0 and 4.1 Å in Cu(111)", "rev-vdW-DF2": 0.03, "RPBE": 0.03, "BEEF-vdW": 0.05, "r²SCAN+rVV10": -0.01}, {"member": "Cu at 0.0 and 5.4 Å in Cu(100)", "rev-vdW-DF2": -0.01, "RPBE": 0.0, "BEEF-vdW": 0.01, "r²SCAN+rVV10": -0.03}, {"member": "Cu at 1.0 and 3.5 Å in θ-CuAl₂(001)", "note": "At 1.0 Å the guest lies 2.0 Å off the site, beside or over the vacancy, rather than in it.", "rev-vdW-DF2": 1.21, "RPBE": 1.23, "BEEF-vdW": 1.26, "r²SCAN+rVV10": 1.44}, {"member": "Ir at 0.0 and 3.8 Å in Ir(100)", "note": "The state at 1.8 Å isn't the lowest that was found."}, {"member": "Ir at 0.0 and 4.4 Å in Ir(111)"}, {"member": "Ir at 0.0 and 4.6 Å in Ir(211)"}, {"member": "Ir at 0.3 and 4.4 Å in IrAl(110)", "rev-vdW-DF2": 3.26, "RPBE": 3.23, "BEEF-vdW": 3.36, "r²SCAN+rVV10": 3.65}, {"member": "Ir at 0.6 and 3.5 Å in IrSi(011)", "note": "At 0.6 Å the guest lies 1.4 Å off the site, beside or over the vacancy, rather than in it. The state at 0.6 Å isn't the lowest that was found. A structure with the guest over 2.4 Å from the site lies 0.17 eV lower, in rev-vdW-DF2 on the structures' mesh, and such structures weren't sought for themselves. The state at 0.8 Å isn't the lowest that was found. A structure with the guest over 2.4 Å from the site lies 0.17 eV lower, in rev-vdW-DF2 on the structures' mesh, and such structures weren't sought for themselves. The state at 3.5 Å has a whole plane of the film shifted sideways by 0.4 Å, so its energy may depend on the slab's size.", "rev-vdW-DF2": 1.82, "RPBE": 1.88, "BEEF-vdW": 2.06, "r²SCAN+rVV10": 1.96}, {"member": "Mo at 0.0 and 4.0 Å in Mo(321)", "r²SCAN+rVV10": 0.07}, {"member": "Mo at 0.0 and 4.4 Å in Mo(110)", "note": "The state at 2.1 Å may be a magnet, as its test with spin gave no usable energy.", "rev-vdW-DF2": 0.06, "BEEF-vdW": 0.09, "r²SCAN+rVV10": 0.0}, {"member": "Mo at 0.0 and 4.6 Å in Mo(100)", "note": "The state at 1.4 Å may be a magnet, as its test with spin gave no usable energy."}, {"member": "Mo at 0.0 and 5.2 Å in Mo(111)"}, {"member": "Mo at 0.1 and 4.6 Å in tetragonal MoSi₂(110)", "note": "The state at 2.3 Å isn't the lowest that was found. A structure with one of the film's atoms moved by over 1.5 Å lies 0.06 eV lower, in rev-vdW-DF2 on the structures' mesh, and such structures weren't sought for themselves.", "rev-vdW-DF2": 4.8, "RPBE": 4.9, "BEEF-vdW": 5.08, "r²SCAN+rVV10": 5.5}, {"member": "Mo at 0.6 and 4.1 Å in Mo₃Si(110)", "rev-vdW-DF2": 1.69, "RPBE": 1.69, "BEEF-vdW": 1.73, "r²SCAN+rVV10": 1.82}, {"member": "Mo at 1.1 and 5.0 Å in tetragonal MoSi₂(112)", "note": "At 1.1 Å the guest lies 2.4 Å off the site, beside or over the vacancy, rather than in it. The state at 1.1 Å isn't the lowest that was found. A structure with the guest over 2.4 Å from the site lies 0.34 eV lower, in rev-vdW-DF2 on the structures' mesh, and such structures weren't sought for themselves.", "rev-vdW-DF2": 4.39, "RPBE": 4.43, "BEEF-vdW": 4.6, "r²SCAN+rVV10": 5.06}, {"member": "Mo at 1.2 and 4.6 Å in hexagonal MoSi₂(10-11)", "note": "At 1.2 Å the guest lies 1.3 Å off the site, beside or over the vacancy, rather than in it. The state at 2.4 Å isn't the lowest that was found. A structure with one of the film's atoms moved by over 1.5 Å lies 1.41 eV lower, in rev-vdW-DF2 on the structures' mesh, and such structures weren't sought for themselves.", "rev-vdW-DF2": 4.52, "RPBE": 4.56, "BEEF-vdW": 4.75, "r²SCAN+rVV10": 5.05}, {"member": "N at 0.0 and 4.8 Å in ε-TaN(10-11)", "note": "At 0.0 Å the guest lies 1.1 Å off the site, beside or over the vacancy, rather than in it. The state at 0.0 Å isn't the lowest that was found. A structure with the guest over 2.4 Å from the site lies 0.52 eV lower, in rev-vdW-DF2 on the structures' mesh, and such structures weren't sought for themselves.", "rev-vdW-DF2": 6.42, "RPBE": 5.76, "BEEF-vdW": 6.19, "r²SCAN+rVV10": 6.56}, {"member": "Nb at 0.7 and 4.1 Å in NbSi₂(10-12)", "note": "At 0.7 Å the guest lies 1.2 Å off the site, beside or over the vacancy, rather than in it. The state at 0.7 Å has one of the film's atoms 1.3 Å off its site, so its energy includes that rearrangement. The state at 3.3 Å isn't the lowest that was found. A structure with one of the film's atoms moved by over 1.5 Å lies 0.36 eV lower, in rev-vdW-DF2 on the structures' mesh, and such structures weren't sought for themselves.", "rev-vdW-DF2": 4.28, "RPBE": 4.31, "BEEF-vdW": 4.48, "r²SCAN+rVV10": 4.78}, {"member": "Ni at 0.0 and 4.0 Å in Ni(111)", "r²SCAN+rVV10": -0.8}, {"member": "Ni at 0.0 and 4.4 Å in δ-Ni₂Si(100)", "note": "The clean slab may be a magnet, as its test with spin gave no usable energy. The state at 3.8 Å has one of the film's atoms 1.4 Å off its site, so its energy includes that rearrangement.", "rev-vdW-DF2": 2.25, "RPBE": 2.21, "BEEF-vdW": 2.28, "r²SCAN+rVV10": 2.39}, {"member": "Ni at 0.0 and 5.2 Å in Ni(100)"}, {"member": "Ni at 0.1 and 5.0 Å in NiSi(010)", "note": "At 0.1 Å the guest lies 1.1 Å off the site, beside or over the vacancy, rather than in it. The state at 1.6 Å isn't the lowest that was found. A structure with one of the film's atoms moved by over 1.5 Å lies 0.77 eV lower, in rev-vdW-DF2 on the structures' mesh, and such structures weren't sought for themselves.", "rev-vdW-DF2": 3.14, "RPBE": 3.06, "BEEF-vdW": 3.1, "r²SCAN+rVV10": 3.32}, {"member": "Ni at 0.2 and 4.2 Å in NiAl(110)", "note": "At 0.2 Å the guest lies 0.8 Å off the site, beside or over the vacancy, rather than in it. The state at 2.1 Å isn't the lowest that was found. A structure with one of the film's atoms moved by over 1.5 Å lies 0.25 eV lower, in rev-vdW-DF2 on the structures' mesh, and such structures weren't sought for themselves.", "rev-vdW-DF2": 2.46, "RPBE": 2.4, "BEEF-vdW": 2.49, "r²SCAN+rVV10": 2.57}, {"member": "Ni at 0.3 and 4.0 Å in NiSi(111)", "note": "The state at 0.5 Å has one of the film's atoms 1.3 Å off its site, so its energy includes that rearrangement. The state at 1.7 Å isn't the lowest that was found. A structure with the guest over 2.4 Å from the site lies 1.42 eV lower, in rev-vdW-DF2 on the structures' mesh, and such structures weren't sought for themselves.", "rev-vdW-DF2": 2.95, "RPBE": 2.87, "BEEF-vdW": 2.91, "r²SCAN+rVV10": 3.13}, {"member": "Ni at 0.7 and 3.8 Å in NiSi₂(111)", "note": "At 0.7 Å the guest lies 2.2 Å off the site, beside or over the vacancy, rather than in it.", "rev-vdW-DF2": 3.73, "RPBE": 3.64, "BEEF-vdW": 3.73, "r²SCAN+rVV10": 4.42}, {"member": "Ni at 1.4 and 4.3 Å in NiAl(100)", "note": "The clean slab may be a magnet, as its test with spin gave no usable energy. The state at 1.4 Å isn't the lowest that was found. A structure with the guest over 2.4 Å from the site lies 2.48 eV lower, in rev-vdW-DF2 on the structures' mesh, and such structures weren't sought for themselves. The state at 4.3 Å may be a magnet, as its test with spin gave no usable energy.", "rev-vdW-DF2": 2.54, "RPBE": 2.48, "BEEF-vdW": 2.57, "r²SCAN+rVV10": 2.71}, {"member": "Pd at 0.0 and 3.9 Å in Pd(100)", "rev-vdW-DF2": -1.72, "RPBE": -1.64, "BEEF-vdW": -1.64, "r²SCAN+rVV10": -1.79}, {"member": "Pd at 0.0 and 4.5 Å in Pd(111)", "rev-vdW-DF2": -1.67, "RPBE": -1.63, "BEEF-vdW": -1.63, "r²SCAN+rVV10": -1.76}, {"member": "Pt at 0.0 and 4.6 Å in Pt(111)"}, {"member": "Pt at 1.0 and 4.0 Å in PtSi(011)", "note": "At 1.0 Å the guest lies 1.6 Å off the site, beside or over the vacancy, rather than in it.", "rev-vdW-DF2": 3.08, "RPBE": 3.11, "BEEF-vdW": 3.09, "r²SCAN+rVV10": 3.5}, {"member": "Rh at 0.0 and 3.7 Å in Rh(100)"}, {"member": "Rh at 0.0 and 4.3 Å in Rh(111)"}, {"member": "Rh at 0.0 and 4.5 Å in Rh(211)"}, {"member": "Rh at 0.0 and 5.2 Å in Rh(110)"}, {"member": "Rh at 0.2 and 4.3 Å in RhAl(110)", "note": "The state at 2.3 Å isn't the lowest that was found. A structure with one of the film's atoms moved by over 1.5 Å lies 0.77 eV lower, in rev-vdW-DF2 on the structures' mesh, and such structures weren't sought for themselves.", "rev-vdW-DF2": 3.64, "RPBE": 3.59, "BEEF-vdW": 3.69, "r²SCAN+rVV10": 3.98}, {"member": "Rh at 0.5 and 3.3 Å in MnP-type RhSi(011)", "note": "At 0.5 Å the guest lies 1.2 Å off the site, beside or over the vacancy, rather than in it. The state at 0.5 Å isn't the lowest that was found. A structure with the guest over 2.4 Å from the site lies 0.08 eV lower, in rev-vdW-DF2 on the structures' mesh, and such structures weren't sought for themselves. The state at 0.8 Å isn't the lowest that was found. A structure with the guest over 2.4 Å from the site lies 0.13 eV lower, in rev-vdW-DF2 on the structures' mesh, and such structures weren't sought for themselves. The state at 3.3 Å has a whole plane of the film shifted sideways by 0.3 Å, so its energy may depend on the slab's size. The state at 3.3 Å isn't the lowest that was found. A structure with one of the film's atoms moved by over 1.5 Å lies 0.13 eV lower, in rev-vdW-DF2 on the structures' mesh, and such structures weren't sought for themselves.", "rev-vdW-DF2": 2.69, "RPBE": 2.75, "BEEF-vdW": 2.86, "r²SCAN+rVV10": 2.96}, {"member": "Ru at 0.0 and 3.9 Å in Ru(10-15)"}, {"member": "Ru at 0.0 and 4.2 Å in Ru(0001)"}, {"member": "Ru at 0.0 and 4.2 Å in RuAl(110)", "rev-vdW-DF2": 1.01, "BEEF-vdW": 1.09}, {"member": "Ru at 0.0 and 4.4 Å in Ru(10-11)", "BEEF-vdW": 0.2}, {"member": "Ru at 0.0 and 4.6 Å in Ru(10-10)", "RPBE": 0.3}, {"member": "Ru at 0.2 and 4.2 Å in CsCl-type RuSi(110)", "note": "The state at 2.2 Å isn't the lowest that was found. A structure with one of the film's atoms moved by over 1.5 Å lies 0.38 eV lower, in rev-vdW-DF2 on the structures' mesh, and such structures weren't sought for themselves.", "rev-vdW-DF2": 4.01, "RPBE": 4.03, "BEEF-vdW": 4.16, "r²SCAN+rVV10": 4.61}, {"member": "Ru at 1.3 and 4.3 Å in RuAl(100)", "note": "The state at 1.3 Å isn't the lowest that was found. A structure with the guest over 2.4 Å from the site lies 0.28 eV lower, in rev-vdW-DF2 on the structures' mesh, and such structures weren't sought for themselves.", "r²SCAN+rVV10": 0.8}, {"member": "Sc at 0.0 and 4.8 Å in ScSi(010)", "note": "The state at 0.0 Å may be a magnet, as its test with spin gave no usable energy. The state at 2.6 Å may be a magnet, as its test with spin gave no usable energy. The state at 4.8 Å may be a magnet, as its test with spin gave no usable energy.", "rev-vdW-DF2": 3.13, "RPBE": 3.03, "BEEF-vdW": 3.17, "r²SCAN+rVV10": 3.58}, {"member": "Sc at 0.2 and 4.9 Å in Al₃Sc(111)", "rev-vdW-DF2": 2.97, "RPBE": 2.83, "BEEF-vdW": 3.02, "r²SCAN+rVV10": 3.38}, {"member": "Si at 0.0 and 3.2 Å in Mo₃Si(110)"}, {"member": "Si at 0.0 and 3.8 Å in CoSi₂(110)"}, {"member": "Si at 0.0 and 4.1 Å in NbSi₂(10-12)"}, {"member": "Si at 0.0 and 4.2 Å in CsCl-type RuSi(110)", "r²SCAN+rVV10": 1.0}, {"member": "Si at 0.0 and 4.2 Å in MnP-type RhSi(011)"}, {"member": "Si at 0.0 and 4.2 Å in TaSi₂(10-12)"}, {"member": "Si at 0.0 and 4.4 Å in C54-TiSi₂(111)", "BEEF-vdW": 0.4}, {"member": "Si at 0.0 and 4.4 Å in CoSi(100)", "note": "The clean slab may be a magnet, as its test with spin gave no usable energy."}, {"member": "Si at 0.0 and 4.4 Å in tetragonal MoSi₂(112)"}, {"member": "Si at 0.0 and 4.4 Å in tetragonal WSi₂(112)"}, {"member": "Si at 0.0 and 4.5 Å in IrSi(011)", "rev-vdW-DF2": 0.8, "BEEF-vdW": 0.9}, {"member": "Si at 0.0 and 4.5 Å in hexagonal MoSi₂(10-11)"}, {"member": "Si at 0.0 and 4.5 Å in tetragonal MoSi₂(110)"}, {"member": "Si at 0.0 and 4.6 Å in C54-TiSi₂(131)", "note": "The state at 0.5 Å may be a magnet, as its test with spin gave no usable energy."}, {"member": "Si at 0.0 and 4.6 Å in NiSi₂(111)"}, {"member": "Si at 0.0 and 4.9 Å in NiSi(111)"}, {"member": "Si at 0.0 and 5.0 Å in NiSi(010)"}, {"member": "Si at 0.0 and 5.0 Å in TiSi(210)", "BEEF-vdW": 0.5}, {"member": "Si at 0.0 and 5.1 Å in PtSi(011)"}, {"member": "Si at 0.0 and 5.1 Å in Ti₅Si₃(0001)", "note": "The state at 5.1 Å may be a magnet, as its test with spin gave no usable energy."}, {"member": "Si at 0.0 and 5.4 Å in C49-TiSi₂(021)"}, {"member": "Si at 0.0 and 5.6 Å in ZrSi₂(021)"}, {"member": "Si at 0.0 and 6.1 Å in CoSi₂(111)"}, {"member": "Si at 0.4 and 5.4 Å in ScSi(010)", "note": "The state at 0.4 Å may be a magnet, as its test with spin gave no usable energy. The state at 2.1 Å may be a magnet, as its test with spin gave no usable energy. The state at 5.4 Å may be a magnet, as its test with spin gave no usable energy.", "rev-vdW-DF2": 0.02, "RPBE": 0.09, "r²SCAN+rVV10": -0.03}, {"member": "Si at 0.6 and 3.5 Å in δ-Ni₂Si(100)", "note": "The clean slab may be a magnet, as its test with spin gave no usable energy.", "r²SCAN+rVV10": 0.8}, {"member": "Ta at 0.0 and 4.6 Å in Ta(110)", "r²SCAN+rVV10": -0.5}, {"member": "Ta at 0.6 and 3.7 Å in ε-TaN(10-11)", "note": "At 0.6 Å the guest lies 1.0 Å off the site, beside or over the vacancy, rather than in it. The state at 3.7 Å isn't the lowest that was found. A structure with one of the film's atoms moved by over 1.5 Å lies 0.56 eV lower, in rev-vdW-DF2 on the structures' mesh, and such structures weren't sought for themselves.", "rev-vdW-DF2": 5.48, "RPBE": 5.15, "BEEF-vdW": 5.22, "r²SCAN+rVV10": 5.98}, {"member": "Ta at 0.8 and 4.2 Å in TaSi₂(10-12)", "note": "At 0.8 Å the guest lies 1.4 Å off the site, beside or over the vacancy, rather than in it. The state at 0.8 Å has one of the film's atoms 1.3 Å off its site, so its energy includes that rearrangement. The state at 3.3 Å isn't the lowest that was found. A structure with one of the film's atoms moved by over 1.5 Å lies 0.53 eV lower, in rev-vdW-DF2 on the structures' mesh, and such structures weren't sought for themselves.", "rev-vdW-DF2": 4.28, "RPBE": 4.3, "BEEF-vdW": 4.5, "r²SCAN+rVV10": 4.8}, {"member": "Ta at 1.3 and 4.0 Å in Al₃Ta(110)", "note": "At 1.3 Å the guest lies 1.4 Å off the site, beside or over the vacancy, rather than in it. At 4.0 Å the guest lies 1.1 Å off the site, beside or over the vacancy, rather than in it.", "rev-vdW-DF2": 2.19, "RPBE": 2.25, "BEEF-vdW": 2.41, "r²SCAN+rVV10": 2.76}, {"member": "Ti at 0.0 and 4.5 Å in Ti(0001)", "note": "The clean slab is 0.02 eV lower with spin in rev-vdW-DF2, with a moment of 5.1 μB. Every method's energy includes that gain, and the structure wasn't relaxed with it.", "rev-vdW-DF2": -1.63, "RPBE": -1.39, "BEEF-vdW": -1.44, "r²SCAN+rVV10": -1.72}, {"member": "Ti at 0.0 and 4.6 Å in C54-TiSi₂(131)", "note": "The state at 2.8 Å isn't the lowest that was found. A structure with one of the film's atoms moved by over 1.5 Å lies 0.18 eV lower, in rev-vdW-DF2 on the structures' mesh, and such structures weren't sought for themselves.", "rev-vdW-DF2": 3.94, "RPBE": 3.85, "BEEF-vdW": 4.05, "r²SCAN+rVV10": 4.36}, {"member": "Ti at 0.2 and 5.1 Å in Ti₅Si₃(0001)", "note": "At 5.1 Å the guest lies 1.5 Å off the site, beside or over the vacancy, rather than in it. The state at 0.2 Å has a whole plane of the film shifted sideways by 0.3 Å, so its energy may depend on the slab's size.", "rev-vdW-DF2": 2.28, "RPBE": 2.41, "BEEF-vdW": 2.51, "r²SCAN+rVV10": 2.57}, {"member": "Ti at 0.4 and 5.1 Å in TiSi(210)", "rev-vdW-DF2": 4.07, "RPBE": 3.99, "BEEF-vdW": 4.15, "r²SCAN+rVV10": 4.55}, {"member": "Ti at 1.0 and 4.7 Å in C54-TiSi₂(111)", "note": "At 1.0 Å the guest lies 2.0 Å off the site, beside or over the vacancy, rather than in it.", "rev-vdW-DF2": 4.27, "RPBE": 4.2, "BEEF-vdW": 4.39, "r²SCAN+rVV10": 4.73}, {"member": "Ti at 1.3 and 4.0 Å in Al₃Ti(110)", "note": "At 1.3 Å the guest lies 1.4 Å off the site, beside or over the vacancy, rather than in it. At 4.0 Å the guest lies 1.4 Å off the site, beside or over the vacancy, rather than in it.", "rev-vdW-DF2": 1.93, "RPBE": 1.97, "BEEF-vdW": 2.14, "r²SCAN+rVV10": 2.32}, {"member": "Ti at 1.3 and 4.2 Å in γ-TiAl(110)"}, {"member": "W at 0.0 and 4.4 Å in W(110)", "rev-vdW-DF2": 1.13, "RPBE": 1.19, "BEEF-vdW": 1.22, "r²SCAN+rVV10": 1.17}, {"member": "W at 0.0 and 4.6 Å in W(100)", "rev-vdW-DF2": 1.5, "RPBE": 1.55, "BEEF-vdW": 1.59, "r²SCAN+rVV10": 1.53}, {"member": "W at 1.2 and 5.1 Å in tetragonal WSi₂(112)", "note": "At 1.2 Å the guest lies 1.4 Å off the site, beside or over the vacancy, rather than in it. The state at 1.2 Å has one of the film's atoms 1.4 Å off its site, so its energy includes that rearrangement. The state at 1.2 Å isn't the lowest that was found. A structure with the guest over 2.4 Å from the site lies 0.73 eV lower, in rev-vdW-DF2 on the structures' mesh, and such structures weren't sought for themselves. The state at 3.1 Å isn't the lowest that was found. A structure with one of the film's atoms moved by over 1.5 Å lies 0.13 eV lower, in rev-vdW-DF2 on the structures' mesh, and such structures weren't sought for themselves.", "rev-vdW-DF2": 3.91, "RPBE": 3.94, "BEEF-vdW": 4.11, "r²SCAN+rVV10": 4.51}, {"member": "Zr at 1.1 and 4.6 Å in ZrSi₂(021)", "note": "At 1.1 Å the guest lies 1.2 Å off the site, beside or over the vacancy, rather than in it. The state at 1.1 Å isn't the lowest that was found. A structure with one of the film's atoms moved by over 1.5 Å lies 0.14 eV lower, in rev-vdW-DF2 on the structures' mesh, and such structures weren't sought for themselves. The state at 4.6 Å isn't the lowest that was found. A structure with one of the film's atoms moved by over 1.5 Å lies 0.56 eV lower, in rev-vdW-DF2 on the structures' mesh, and such structures weren't sought for themselves.", "rev-vdW-DF2": 4.5, "RPBE": 4.43, "BEEF-vdW": 4.61, "r²SCAN+rVV10": 5.04}]}, {"quantity": "the energy at the outer site over that at the inner, in eV", "methods_and_checks": ["Plane-wave PAW DFT in VASP 6.6.1, with its usual datasets at 450 eV. rev-vdW-DF2 made the structures, from the proposals of the learned potential PET-MAD. RPBE, BEEF-vdW and r²SCAN+rVV10 are single points on those, with all lengths scaled to each one's own lattice. The face is an ideal one, in a small cell with no other defect, and energies are electronic unless they say otherwise. The outer site is that element's outermost, and the inner one the deepest that was calculated on the same sublattice, each with its depth under the face's outermost atoms. B, C, N, O, P, S, the halogens, Ga, As, In and Sb are counted from their hydrides less H2, H from H2, Mn from its free atom, and the rest from their solids. Our check against measurements, mostly quoted ones, had only lone atoms in pure metals, with no halogen and only two on a lattice site. It added the interstitials' zero-point energies. For the deepest H's energy against the enthalpy of solution in the bulk, in 14 cases (H), rev-vdW-DF2 was off by a mean 0.11 eV (24% of their mean size), and by 21% in the changes between them, which met our mark. The first figure is 42% in RPBE, 52% in BEEF-vdW and 23% in r²SCAN+rVV10. For the face's state against the deepest, beside the enthalpy of segregation, in 15 cases (C, S, Si and H), rev-vdW-DF2 was off by a mean 0.29 eV (23% of their mean size), and by 56% in the changes between them, which missed our mark. The first figure is 25% in RPBE, 25% in BEEF-vdW and 30% in r²SCAN+rVV10. Those on a lattice site were off by 0.70 eV (50%) and 0.75 eV (79%), against measurements that we had marked beforehand as weak."], "members": [{"member": "Al at 0.0 and 4.1 Å in CoAl(110)", "rev-vdW-DF2": -0.9, "BEEF-vdW": -0.97}, {"member": "Al at 0.0 and 4.2 Å in NiAl(110)", "RPBE": -0.87, "BEEF-vdW": -0.9}, {"member": "Al at 0.0 and 4.2 Å in RuAl(110)", "BEEF-vdW": -0.6}, {"member": "Al at 0.0 and 4.3 Å in RhAl(110)", "rev-vdW-DF2": -1.19, "RPBE": -1.2, "BEEF-vdW": -1.24, "r²SCAN+rVV10": -1.24}, {"member": "Al at 0.0 and 4.4 Å in IrAl(110)", "rev-vdW-DF2": -1.49, "RPBE": -1.51, "BEEF-vdW": -1.56, "r²SCAN+rVV10": -1.57}, {"member": "Al at 0.0 and 4.7 Å in Al(111)", "rev-vdW-DF2": -0.3, "BEEF-vdW": -0.4}, {"member": "Al at 0.0 and 4.7 Å in θ-CuAl₂(001)", "note": "The state at 4.7 Å wasn't fully relaxed, and has a force of 0.04 eV/Å. The state at 4.7 Å may be a magnet, as its test with spin gave no usable energy.", "rev-vdW-DF2": -0.4, "BEEF-vdW": -0.5}, {"member": "Al at 0.0 and 4.9 Å in Al₃Sc(111)", "rev-vdW-DF2": -0.5, "BEEF-vdW": -0.6}, {"member": "Al at 0.0 and 5.3 Å in Al₃Ta(110)"}, {"member": "Al at 0.0 and 5.4 Å in Al₃Ti(110)"}, {"member": "Al at 0.0 and 5.5 Å in γ-TiAl(110)"}, {"member": "Al at 0.0 and 5.7 Å in NiAl(100)", "note": "The clean slab may be a magnet, as its test with spin gave no usable energy.", "rev-vdW-DF2": -0.99, "RPBE": -1.05, "BEEF-vdW": -1.12}, {"member": "Al at 0.0 and 5.8 Å in RuAl(100)", "rev-vdW-DF2": 0.05, "RPBE": -0.01, "BEEF-vdW": -0.04}, {"member": "Co at 0.0 and 3.8 Å in CoSi₂(110)", "note": "The state at 1.9 Å isn't the lowest that was found. A structure with one of the film's atoms moved by over 1.5 Å lies 0.39 eV lower, in rev-vdW-DF2 on the structures' mesh, and such structures weren't sought for themselves.", "rev-vdW-DF2": -2.01, "RPBE": -1.84, "BEEF-vdW": -1.96, "r²SCAN+rVV10": -2.02}, {"member": "Co at 0.0 and 4.0 Å in Co(0001)", "rev-vdW-DF2": -1.08, "RPBE": -0.99, "BEEF-vdW": -1.01, "r²SCAN+rVV10": -1.1}, {"member": "Co at 0.1 and 4.3 Å in CoSi(100)", "note": "The clean slab may be a magnet, as its test with spin gave no usable energy. The state at 3.0 Å isn't the lowest that was found. A structure with one of the film's atoms moved by over 1.5 Å lies 1.00 eV lower, in rev-vdW-DF2 on the structures' mesh, and such structures weren't sought for themselves.", "rev-vdW-DF2": -3.16, "RPBE": -3.01, "BEEF-vdW": -3.13, "r²SCAN+rVV10": -3.29}, {"member": "Co at 0.2 and 4.1 Å in CoAl(110)", "note": "The state at 2.1 Å isn't the lowest that was found. A structure with one of the film's atoms moved by over 1.5 Å lies 1.10 eV lower, in rev-vdW-DF2 on the structures' mesh, and such structures weren't sought for themselves.", "rev-vdW-DF2": -2.54, "RPBE": -2.41, "BEEF-vdW": -2.5, "r²SCAN+rVV10": -2.76}, {"member": "Co at 0.7 and 3.8 Å in CoSi₂(111)", "note": "At 0.7 Å the guest lies 0.9 Å off the site, beside or over the vacancy, rather than in it.", "rev-vdW-DF2": -1.25, "RPBE": -1.18, "BEEF-vdW": -1.24, "r²SCAN+rVV10": -1.23}, {"member": "Cu at 0.0 and 3.7 Å in Cu(110)", "r²SCAN+rVV10": -0.86}, {"member": "Cu at 0.0 and 4.1 Å in Cu(111)"}, {"member": "Cu at 0.0 and 5.4 Å in Cu(100)"}, {"member": "Cu at 1.0 and 3.5 Å in θ-CuAl₂(001)", "note": "At 1.0 Å the guest lies 2.0 Å off the site, beside or over the vacancy, rather than in it."}, {"member": "Ir at 0.0 and 3.8 Å in Ir(100)", "note": "The state at 1.8 Å isn't the lowest that was found.", "rev-vdW-DF2": -1.79, "RPBE": -1.6, "BEEF-vdW": -1.65, "r²SCAN+rVV10": -1.7}, {"member": "Ir at 0.0 and 4.4 Å in Ir(111)", "rev-vdW-DF2": -1.47, "RPBE": -1.33, "BEEF-vdW": -1.37, "r²SCAN+rVV10": -1.42}, {"member": "Ir at 0.0 and 4.6 Å in Ir(211)", "rev-vdW-DF2": -2.53, "RPBE": -2.3, "BEEF-vdW": -2.35, "r²SCAN+rVV10": -2.48}, {"member": "Ir at 0.3 and 4.4 Å in IrAl(110)", "rev-vdW-DF2": -2.41, "RPBE": -2.27, "BEEF-vdW": -2.3, "r²SCAN+rVV10": -2.58}, {"member": "Ir at 0.6 and 3.5 Å in IrSi(011)", "note": "At 0.6 Å the guest lies 1.4 Å off the site, beside or over the vacancy, rather than in it. The state at 0.6 Å isn't the lowest that was found. A structure with the guest over 2.4 Å from the site lies 0.17 eV lower, in rev-vdW-DF2 on the structures' mesh, and such structures weren't sought for themselves. The state at 0.8 Å isn't the lowest that was found. A structure with the guest over 2.4 Å from the site lies 0.17 eV lower, in rev-vdW-DF2 on the structures' mesh, and such structures weren't sought for themselves. The state at 3.5 Å has a whole plane of the film shifted sideways by 0.4 Å, so its energy may depend on the slab's size.", "rev-vdW-DF2": -1.29, "RPBE": -1.13, "BEEF-vdW": -1.26, "r²SCAN+rVV10": -1.12}, {"member": "Mo at 0.0 and 4.0 Å in Mo(321)", "rev-vdW-DF2": -2.07, "RPBE": -2.03, "BEEF-vdW": -2.06, "r²SCAN+rVV10": -2.19}, {"member": "Mo at 0.0 and 4.4 Å in Mo(110)", "note": "The state at 2.1 Å may be a magnet, as its test with spin gave no usable energy.", "rev-vdW-DF2": -1.59, "RPBE": -1.55, "BEEF-vdW": -1.58, "r²SCAN+rVV10": -1.65}, {"member": "Mo at 0.0 and 4.6 Å in Mo(100)", "note": "The state at 1.4 Å may be a magnet, as its test with spin gave no usable energy.", "rev-vdW-DF2": -2.2, "RPBE": -2.11, "BEEF-vdW": -2.15, "r²SCAN+rVV10": -2.16}, {"member": "Mo at 0.0 and 5.2 Å in Mo(111)", "rev-vdW-DF2": -2.19, "RPBE": -2.09, "BEEF-vdW": -2.16, "r²SCAN+rVV10": -2.23}, {"member": "Mo at 0.1 and 4.6 Å in tetragonal MoSi₂(110)", "note": "The state at 2.3 Å isn't the lowest that was found. A structure with one of the film's atoms moved by over 1.5 Å lies 0.06 eV lower, in rev-vdW-DF2 on the structures' mesh, and such structures weren't sought for themselves.", "rev-vdW-DF2": -3.33, "RPBE": -3.27, "BEEF-vdW": -3.39, "r²SCAN+rVV10": -3.56}, {"member": "Mo at 0.6 and 4.1 Å in Mo₃Si(110)"}, {"member": "Mo at 1.1 and 5.0 Å in tetragonal MoSi₂(112)", "note": "At 1.1 Å the guest lies 2.4 Å off the site, beside or over the vacancy, rather than in it. The state at 1.1 Å isn't the lowest that was found. A structure with the guest over 2.4 Å from the site lies 0.34 eV lower, in rev-vdW-DF2 on the structures' mesh, and such structures weren't sought for themselves.", "rev-vdW-DF2": -1.78, "RPBE": -1.74, "BEEF-vdW": -1.89, "r²SCAN+rVV10": -1.99}, {"member": "Mo at 1.2 and 4.6 Å in hexagonal MoSi₂(10-11)", "note": "At 1.2 Å the guest lies 1.3 Å off the site, beside or over the vacancy, rather than in it. The state at 2.4 Å isn't the lowest that was found. A structure with one of the film's atoms moved by over 1.5 Å lies 1.41 eV lower, in rev-vdW-DF2 on the structures' mesh, and such structures weren't sought for themselves.", "rev-vdW-DF2": -2.48, "RPBE": -2.42, "BEEF-vdW": -2.55, "r²SCAN+rVV10": -2.64}, {"member": "N at 0.0 and 4.8 Å in ε-TaN(10-11)", "note": "At 0.0 Å the guest lies 1.1 Å off the site, beside or over the vacancy, rather than in it. The state at 0.0 Å isn't the lowest that was found. A structure with the guest over 2.4 Å from the site lies 0.52 eV lower, in rev-vdW-DF2 on the structures' mesh, and such structures weren't sought for themselves.", "rev-vdW-DF2": -4.96, "RPBE": -4.71, "BEEF-vdW": -4.9, "r²SCAN+rVV10": -5.03}, {"member": "Nb at 0.7 and 4.1 Å in NbSi₂(10-12)", "note": "At 0.7 Å the guest lies 1.2 Å off the site, beside or over the vacancy, rather than in it. The state at 0.7 Å has one of the film's atoms 1.3 Å off its site, so its energy includes that rearrangement. The state at 3.3 Å isn't the lowest that was found. A structure with one of the film's atoms moved by over 1.5 Å lies 0.36 eV lower, in rev-vdW-DF2 on the structures' mesh, and such structures weren't sought for themselves.", "rev-vdW-DF2": -2.41, "RPBE": -2.38, "BEEF-vdW": -2.61, "r²SCAN+rVV10": -2.63}, {"member": "Ni at 0.0 and 4.0 Å in Ni(111)", "BEEF-vdW": -0.7}, {"member": "Ni at 0.0 and 4.4 Å in δ-Ni₂Si(100)", "note": "The clean slab may be a magnet, as its test with spin gave no usable energy. The state at 3.8 Å has one of the film's atoms 1.4 Å off its site, so its energy includes that rearrangement.", "rev-vdW-DF2": -2.52, "RPBE": -2.41, "BEEF-vdW": -2.54, "r²SCAN+rVV10": -2.68}, {"member": "Ni at 0.0 and 5.2 Å in Ni(100)", "rev-vdW-DF2": -0.78}, {"member": "Ni at 0.1 and 5.0 Å in NiSi(010)", "note": "At 0.1 Å the guest lies 1.1 Å off the site, beside or over the vacancy, rather than in it. The state at 1.6 Å isn't the lowest that was found. A structure with one of the film's atoms moved by over 1.5 Å lies 0.77 eV lower, in rev-vdW-DF2 on the structures' mesh, and such structures weren't sought for themselves.", "rev-vdW-DF2": -2.59, "RPBE": -2.42, "BEEF-vdW": -2.52, "r²SCAN+rVV10": -2.74}, {"member": "Ni at 0.2 and 4.2 Å in NiAl(110)", "note": "At 0.2 Å the guest lies 0.8 Å off the site, beside or over the vacancy, rather than in it. The state at 2.1 Å isn't the lowest that was found. A structure with one of the film's atoms moved by over 1.5 Å lies 0.25 eV lower, in rev-vdW-DF2 on the structures' mesh, and such structures weren't sought for themselves.", "rev-vdW-DF2": -1.95, "RPBE": -1.85, "BEEF-vdW": -1.92, "r²SCAN+rVV10": -2.06}, {"member": "Ni at 0.3 and 4.0 Å in NiSi(111)", "note": "The state at 0.5 Å has one of the film's atoms 1.3 Å off its site, so its energy includes that rearrangement. The state at 1.7 Å isn't the lowest that was found. A structure with the guest over 2.4 Å from the site lies 1.42 eV lower, in rev-vdW-DF2 on the structures' mesh, and such structures weren't sought for themselves.", "rev-vdW-DF2": -1.86, "RPBE": -1.79, "BEEF-vdW": -1.86, "r²SCAN+rVV10": -1.92}, {"member": "Ni at 0.7 and 3.8 Å in NiSi₂(111)", "note": "At 0.7 Å the guest lies 2.2 Å off the site, beside or over the vacancy, rather than in it.", "rev-vdW-DF2": -2.01, "RPBE": -1.9, "BEEF-vdW": -2.1, "r²SCAN+rVV10": -2.43}, {"member": "Ni at 1.4 and 4.3 Å in NiAl(100)", "note": "The clean slab may be a magnet, as its test with spin gave no usable energy. The state at 1.4 Å isn't the lowest that was found. A structure with the guest over 2.4 Å from the site lies 2.48 eV lower, in rev-vdW-DF2 on the structures' mesh, and such structures weren't sought for themselves. The state at 4.3 Å may be a magnet, as its test with spin gave no usable energy.", "rev-vdW-DF2": -0.3, "BEEF-vdW": -0.3}, {"member": "Pd at 0.0 and 3.9 Å in Pd(100)"}, {"member": "Pd at 0.0 and 4.5 Å in Pd(111)"}, {"member": "Pt at 0.0 and 4.6 Å in Pt(111)"}, {"member": "Pt at 1.0 and 4.0 Å in PtSi(011)", "note": "At 1.0 Å the guest lies 1.6 Å off the site, beside or over the vacancy, rather than in it.", "rev-vdW-DF2": -1.49, "RPBE": -1.33, "BEEF-vdW": -1.43, "r²SCAN+rVV10": -1.56}, {"member": "Rh at 0.0 and 3.7 Å in Rh(100)", "rev-vdW-DF2": -1.14, "r²SCAN+rVV10": -1.12}, {"member": "Rh at 0.0 and 4.3 Å in Rh(111)", "rev-vdW-DF2": -1.08, "r²SCAN+rVV10": -1.06}, {"member": "Rh at 0.0 and 4.5 Å in Rh(211)", "rev-vdW-DF2": -1.69, "RPBE": -1.46, "BEEF-vdW": -1.45, "r²SCAN+rVV10": -1.68}, {"member": "Rh at 0.0 and 5.2 Å in Rh(110)", "rev-vdW-DF2": -1.38, "RPBE": -1.15, "BEEF-vdW": -1.15, "r²SCAN+rVV10": -1.33}, {"member": "Rh at 0.2 and 4.3 Å in RhAl(110)", "note": "The state at 2.3 Å isn't the lowest that was found. A structure with one of the film's atoms moved by over 1.5 Å lies 0.77 eV lower, in rev-vdW-DF2 on the structures' mesh, and such structures weren't sought for themselves.", "rev-vdW-DF2": -2.24, "RPBE": -2.09, "BEEF-vdW": -2.14, "r²SCAN+rVV10": -2.42}, {"member": "Rh at 0.5 and 3.3 Å in MnP-type RhSi(011)", "note": "At 0.5 Å the guest lies 1.2 Å off the site, beside or over the vacancy, rather than in it. The state at 0.5 Å isn't the lowest that was found. A structure with the guest over 2.4 Å from the site lies 0.08 eV lower, in rev-vdW-DF2 on the structures' mesh, and such structures weren't sought for themselves. The state at 0.8 Å isn't the lowest that was found. A structure with the guest over 2.4 Å from the site lies 0.13 eV lower, in rev-vdW-DF2 on the structures' mesh, and such structures weren't sought for themselves. The state at 3.3 Å has a whole plane of the film shifted sideways by 0.3 Å, so its energy may depend on the slab's size. The state at 3.3 Å isn't the lowest that was found. A structure with one of the film's atoms moved by over 1.5 Å lies 0.13 eV lower, in rev-vdW-DF2 on the structures' mesh, and such structures weren't sought for themselves.", "rev-vdW-DF2": -1.19, "RPBE": -1.05, "BEEF-vdW": -1.17, "r²SCAN+rVV10": -1.11}, {"member": "Ru at 0.0 and 3.9 Å in Ru(10-15)", "rev-vdW-DF2": -2.37, "RPBE": -2.17, "BEEF-vdW": -2.19, "r²SCAN+rVV10": -2.4}, {"member": "Ru at 0.0 and 4.2 Å in Ru(0001)", "rev-vdW-DF2": -1.82, "RPBE": -1.68, "BEEF-vdW": -1.68, "r²SCAN+rVV10": -1.85}, {"member": "Ru at 0.0 and 4.2 Å in RuAl(110)", "rev-vdW-DF2": -1.87, "RPBE": -1.72, "BEEF-vdW": -1.74, "r²SCAN+rVV10": -1.85}, {"member": "Ru at 0.0 and 4.4 Å in Ru(10-11)", "rev-vdW-DF2": -2.0, "RPBE": -1.83, "BEEF-vdW": -1.83, "r²SCAN+rVV10": -2.02}, {"member": "Ru at 0.0 and 4.6 Å in Ru(10-10)", "rev-vdW-DF2": -2.11, "RPBE": -1.93, "BEEF-vdW": -1.95, "r²SCAN+rVV10": -2.14}, {"member": "Ru at 0.2 and 4.2 Å in CsCl-type RuSi(110)", "note": "The state at 2.2 Å isn't the lowest that was found. A structure with one of the film's atoms moved by over 1.5 Å lies 0.38 eV lower, in rev-vdW-DF2 on the structures' mesh, and such structures weren't sought for themselves.", "rev-vdW-DF2": -2.49, "RPBE": -2.38, "BEEF-vdW": -2.43, "r²SCAN+rVV10": -2.6}, {"member": "Ru at 1.3 and 4.3 Å in RuAl(100)", "note": "The state at 1.3 Å isn't the lowest that was found. A structure with the guest over 2.4 Å from the site lies 0.28 eV lower, in rev-vdW-DF2 on the structures' mesh, and such structures weren't sought for themselves.", "r²SCAN+rVV10": 1.11}, {"member": "Sc at 0.0 and 4.8 Å in ScSi(010)", "note": "The state at 0.0 Å may be a magnet, as its test with spin gave no usable energy. The state at 2.6 Å may be a magnet, as its test with spin gave no usable energy. The state at 4.8 Å may be a magnet, as its test with spin gave no usable energy.", "rev-vdW-DF2": -1.19, "RPBE": -1.19, "BEEF-vdW": -1.22, "r²SCAN+rVV10": -1.28}, {"member": "Sc at 0.2 and 4.9 Å in Al₃Sc(111)", "BEEF-vdW": -1.06, "r²SCAN+rVV10": -1.15}, {"member": "Si at 0.0 and 3.2 Å in Mo₃Si(110)", "RPBE": -0.7}, {"member": "Si at 0.0 and 3.8 Å in CoSi₂(110)", "r²SCAN+rVV10": -0.6}, {"member": "Si at 0.0 and 4.1 Å in NbSi₂(10-12)"}, {"member": "Si at 0.0 and 4.2 Å in CsCl-type RuSi(110)", "RPBE": -0.9, "r²SCAN+rVV10": -0.9}, {"member": "Si at 0.0 and 4.2 Å in MnP-type RhSi(011)"}, {"member": "Si at 0.0 and 4.2 Å in TaSi₂(10-12)", "r²SCAN+rVV10": -0.6}, {"member": "Si at 0.0 and 4.4 Å in C54-TiSi₂(111)"}, {"member": "Si at 0.0 and 4.4 Å in CoSi(100)", "note": "The clean slab may be a magnet, as its test with spin gave no usable energy."}, {"member": "Si at 0.0 and 4.4 Å in tetragonal MoSi₂(112)", "BEEF-vdW": -0.9, "r²SCAN+rVV10": -0.7}, {"member": "Si at 0.0 and 4.4 Å in tetragonal WSi₂(112)", "RPBE": -0.95}, {"member": "Si at 0.0 and 4.5 Å in IrSi(011)"}, {"member": "Si at 0.0 and 4.5 Å in hexagonal MoSi₂(10-11)", "rev-vdW-DF2": -0.86, "BEEF-vdW": -1.01}, {"member": "Si at 0.0 and 4.5 Å in tetragonal MoSi₂(110)", "RPBE": -0.4}, {"member": "Si at 0.0 and 4.6 Å in C54-TiSi₂(131)", "note": "The state at 0.5 Å may be a magnet, as its test with spin gave no usable energy.", "r²SCAN+rVV10": -0.41}, {"member": "Si at 0.0 and 4.6 Å in NiSi₂(111)"}, {"member": "Si at 0.0 and 4.9 Å in NiSi(111)"}, {"member": "Si at 0.0 and 5.0 Å in NiSi(010)"}, {"member": "Si at 0.0 and 5.0 Å in TiSi(210)"}, {"member": "Si at 0.0 and 5.1 Å in PtSi(011)"}, {"member": "Si at 0.0 and 5.1 Å in Ti₅Si₃(0001)", "note": "The state at 5.1 Å may be a magnet, as its test with spin gave no usable energy."}, {"member": "Si at 0.0 and 5.4 Å in C49-TiSi₂(021)", "RPBE": -0.6}, {"member": "Si at 0.0 and 5.6 Å in ZrSi₂(021)", "r²SCAN+rVV10": -0.4}, {"member": "Si at 0.0 and 6.1 Å in CoSi₂(111)"}, {"member": "Si at 0.4 and 5.4 Å in ScSi(010)", "note": "The state at 0.4 Å may be a magnet, as its test with spin gave no usable energy. The state at 2.1 Å may be a magnet, as its test with spin gave no usable energy. The state at 5.4 Å may be a magnet, as its test with spin gave no usable energy."}, {"member": "Si at 0.6 and 3.5 Å in δ-Ni₂Si(100)", "note": "The clean slab may be a magnet, as its test with spin gave no usable energy."}, {"member": "Ta at 0.0 and 4.6 Å in Ta(110)", "rev-vdW-DF2": -0.86, "RPBE": -0.9, "BEEF-vdW": -0.95}, {"member": "Ta at 0.6 and 3.7 Å in ε-TaN(10-11)", "note": "At 0.6 Å the guest lies 1.0 Å off the site, beside or over the vacancy, rather than in it. The state at 3.7 Å isn't the lowest that was found. A structure with one of the film's atoms moved by over 1.5 Å lies 0.56 eV lower, in rev-vdW-DF2 on the structures' mesh, and such structures weren't sought for themselves.", "rev-vdW-DF2": -3.99, "RPBE": -3.82, "BEEF-vdW": -4.03, "r²SCAN+rVV10": -4.28}, {"member": "Ta at 0.8 and 4.2 Å in TaSi₂(10-12)", "note": "At 0.8 Å the guest lies 1.4 Å off the site, beside or over the vacancy, rather than in it. The state at 0.8 Å has one of the film's atoms 1.3 Å off its site, so its energy includes that rearrangement. The state at 3.3 Å isn't the lowest that was found. A structure with one of the film's atoms moved by over 1.5 Å lies 0.53 eV lower, in rev-vdW-DF2 on the structures' mesh, and such structures weren't sought for themselves.", "rev-vdW-DF2": -2.27, "RPBE": -2.22, "BEEF-vdW": -2.46, "r²SCAN+rVV10": -2.45}, {"member": "Ta at 1.3 and 4.0 Å in Al₃Ta(110)", "note": "At 1.3 Å the guest lies 1.4 Å off the site, beside or over the vacancy, rather than in it. At 4.0 Å the guest lies 1.1 Å off the site, beside or over the vacancy, rather than in it.", "RPBE": -0.41}, {"member": "Ti at 0.0 and 4.5 Å in Ti(0001)", "note": "The clean slab is 0.02 eV lower with spin in rev-vdW-DF2, with a moment of 5.1 μB. Every method's energy includes that gain, and the structure wasn't relaxed with it."}, {"member": "Ti at 0.0 and 4.6 Å in C54-TiSi₂(131)", "note": "The state at 2.8 Å isn't the lowest that was found. A structure with one of the film's atoms moved by over 1.5 Å lies 0.18 eV lower, in rev-vdW-DF2 on the structures' mesh, and such structures weren't sought for themselves.", "rev-vdW-DF2": -2.79, "RPBE": -2.66, "BEEF-vdW": -2.83, "r²SCAN+rVV10": -2.94}, {"member": "Ti at 0.2 and 5.1 Å in Ti₅Si₃(0001)", "note": "At 5.1 Å the guest lies 1.5 Å off the site, beside or over the vacancy, rather than in it. The state at 0.2 Å has a whole plane of the film shifted sideways by 0.3 Å, so its energy may depend on the slab's size.", "rev-vdW-DF2": -2.08, "RPBE": -2.07, "BEEF-vdW": -2.2, "r²SCAN+rVV10": -2.2}, {"member": "Ti at 0.4 and 5.1 Å in TiSi(210)", "rev-vdW-DF2": -2.1, "RPBE": -1.98, "BEEF-vdW": -2.11, "r²SCAN+rVV10": -2.22}, {"member": "Ti at 1.0 and 4.7 Å in C54-TiSi₂(111)", "note": "At 1.0 Å the guest lies 2.0 Å off the site, beside or over the vacancy, rather than in it.", "rev-vdW-DF2": -2.05, "RPBE": -2.06, "BEEF-vdW": -2.21, "r²SCAN+rVV10": -2.24}, {"member": "Ti at 1.3 and 4.0 Å in Al₃Ti(110)", "note": "At 1.3 Å the guest lies 1.4 Å off the site, beside or over the vacancy, rather than in it. At 4.0 Å the guest lies 1.4 Å off the site, beside or over the vacancy, rather than in it.", "rev-vdW-DF2": -0.04, "RPBE": -0.02, "r²SCAN+rVV10": 0.0}, {"member": "Ti at 1.3 and 4.2 Å in γ-TiAl(110)"}, {"member": "W at 0.0 and 4.4 Å in W(110)", "rev-vdW-DF2": -2.27, "RPBE": -2.23, "BEEF-vdW": -2.32, "r²SCAN+rVV10": -2.36}, {"member": "W at 0.0 and 4.6 Å in W(100)", "rev-vdW-DF2": -3.18, "RPBE": -3.11, "BEEF-vdW": -3.22, "r²SCAN+rVV10": -3.25}, {"member": "W at 1.2 and 5.1 Å in tetragonal WSi₂(112)", "note": "At 1.2 Å the guest lies 1.4 Å off the site, beside or over the vacancy, rather than in it. The state at 1.2 Å has one of the film's atoms 1.4 Å off its site, so its energy includes that rearrangement. The state at 1.2 Å isn't the lowest that was found. A structure with the guest over 2.4 Å from the site lies 0.73 eV lower, in rev-vdW-DF2 on the structures' mesh, and such structures weren't sought for themselves. The state at 3.1 Å isn't the lowest that was found. A structure with one of the film's atoms moved by over 1.5 Å lies 0.13 eV lower, in rev-vdW-DF2 on the structures' mesh, and such structures weren't sought for themselves.", "rev-vdW-DF2": -1.45, "RPBE": -1.36, "BEEF-vdW": -1.45, "r²SCAN+rVV10": -1.53}, {"member": "Zr at 1.1 and 4.6 Å in ZrSi₂(021)", "note": "At 1.1 Å the guest lies 1.2 Å off the site, beside or over the vacancy, rather than in it. The state at 1.1 Å isn't the lowest that was found. A structure with one of the film's atoms moved by over 1.5 Å lies 0.14 eV lower, in rev-vdW-DF2 on the structures' mesh, and such structures weren't sought for themselves. The state at 4.6 Å isn't the lowest that was found. A structure with one of the film's atoms moved by over 1.5 Å lies 0.56 eV lower, in rev-vdW-DF2 on the structures' mesh, and such structures weren't sought for themselves.", "rev-vdW-DF2": -1.2, "RPBE": -1.12, "BEEF-vdW": -1.23, "r²SCAN+rVV10": -1.25}]}]}